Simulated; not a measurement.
{"formula": "Mn3Sb4(N2H4)2(OH)2S8", "space_group": "P-1", "property": "relaxed structure and formation energy", "method": {"name": "r²SCAN+rVV10", "program": "dft", "known_error": "On layered crystals in our tests, it missed measured formation enthalpies by 0.08 eV per atom and volumes by 1.9% on average. Its competing phases and elements may have used any of our builds. Put on one zero, their energies agreed within 0.13 meV per atom in nine of ten, but about one magnetic run in fifty ended in another state."}, "notes": ["The values with spin–orbit coupling rest on a further run, with no atom moved and the spins started along c. All the others leave it out.", "The hull is built from a list of measured and predicted phases of these elements, in the same method. Most of those were relaxed by a learned potential and then loosely by DFT, which in a few left the potential's cell as it was.", "In our tests the cohesive energies of 22 transition metals missed by 0.4 eV per atom on average, and a compound carries its elements' errors in proportion.", "The formation energy leaves out zero-point energy, which matters with so much hydrogen, and in our tests those of compounds rich in N–H bonds lay 0.06 to 0.19 eV per atom below their measured enthalpies.", "A label such as Mn1 counts that element's sites, in the structure's order.", "Our list of phases has no other structure of this formula, so none was compared.", "Its gap is called direct or indirect in the zone of the magnetic cell, which is twice as large as the crystal's primitive cell and folds its bands.", "Without a U, the gap in r²SCAN+rVV10 of a compound with moments on an open d shell can be several times too narrow.", "r²SCAN+rVV10 can choose the wrong magnetic order, or give one to a crystal that really has none."], "structure": {"cell": {"a": 6.058, "b": 6.287, "c": 12.287, "alpha": 80.98, "beta": 90.21, "gamma": 82.8}, "sites": [["Mn", "1a", 0, 0, 0], ["Mn", "2i", 0.0584, 0.4711, 0.1297], ["Sb", "2i", 0.1604, 0.2267, 0.4603], ["Sb", "2i", 0.3616, 0.7349, 0.3012], ["O", "2i", 0.1343, 0.2992, 0.9957], ["N", "2i", 0.1995, 0.9309, 0.8525], ["N", "2i", 0.2423, 0.7044, 0.8408], ["H", "2i", 0.1139, 0.0085, 0.7827], ["H", "2i", 0.3142, 0.6947, 0.7661], ["H", "2i", 0.2916, 0.2787, 0.9777], ["H", "2i", 0.3476, 0.9939, 0.8523], ["H", "2i", 0.3606, 0.6325, 0.899], ["S", "2i", 0.0094, 0.3798, 0.6865], ["S", "2i", 0.2325, 0.8236, 0.5526], ["S", "2i", 0.2702, 0.1354, 0.2717], ["S", "2i", 0.3565, 0.7327, 0.1016]], "relaxed_in": "r²SCAN+rVV10", "before_relaxation": {"source": "a calculated one from the Materials Cloud three-dimensional crystals database, as copied in the data set Massive Atomic Diversity", "space_group": "P-1", "cell": {"a": 5.938, "b": 6.176, "c": 12.07, "alpha": 81.24, "beta": 88.47, "gamma": 80.81}, "sites": [["Mn", "1a", 0, 0, 0], ["Mn", "2i", 0.0679, 0.4687, 0.1319], ["Sb", "2i", 0.185, 0.22, 0.4659], ["Sb", "2i", 0.3658, 0.7241, 0.3086], ["O", "2i", 0.1349, 0.2909, 0.9941], ["N", "2i", 0.1956, 0.9266, 0.8531], ["N", "2i", 0.2269, 0.7029, 0.8309], ["H", "2i", 0.1081, 0.0264, 0.7854], ["H", "2i", 0.2725, 0.7038, 0.747], ["H", "2i", 0.2997, 0.2746, 0.9727], ["H", "2i", 0.3539, 0.978, 0.8531], ["H", "2i", 0.3653, 0.6132, 0.8773], ["S", "2i", 0.0205, 0.3746, 0.6861], ["S", "2i", 0.2444, 0.8103, 0.5422], ["S", "2i", 0.2789, 0.135, 0.2667], ["S", "2i", 0.3549, 0.7191, 0.0996]]}}, "values": {"formation_energy_eV_per_atom": -0.548, "energy_above_hull_meV_per_atom": 72, "cohesive_energy_eV_per_atom": 3.59, "band_gap_eV": 1.14, "gap_is_direct": false, "least_direct_gap_eV": 1.2, "density_g_per_cm3": 3.65, "volume_Å3_per_atom": 14.79, "magnetic_order": "antiferromagnetic", "kind_of_order_is_decided_in_this_method": true, "net_moment_μB_per_formula_unit": 0.0, "formation_energy_with_spin_orbit_eV_per_atom": -0.545, "band_gap_with_spin_orbit_eV": 1.12, "dimensions_of_bonding": 2, "is_polar": false, "nearest_neighbours_Å": {"O–H": 0.98, "N–H": 1.02, "Mn–O": 2.13, "H–S": 2.35, "Sb–S": 2.44}, "neighbours": {"Mn1": "2 O at 2.13 Å, 2 N at 2.25 Å and 2 S at 2.73 Å [MnO₂N₂S₂ octahedron, angles 80 to 100°]", "Mn2": "2 O at 2.13 and 2.17 Å, 1 N at 2.25 Å and 3 S (1 at 2.58, 1 at 2.59 and 1 at 2.70 Å) [MnO₂NS₃ octahedron, angles 80 to 106°]", "Sb1": "5 S at 2.45 to 3.18 Å [1 more S at 3.66 Å]", "Sb2": "4 S (3 at 2.44 to 2.48 and 1 at 3.30 Å) [SbS₃ trigonal pyramid; 1 more S at 3.79 Å]", "O": "1 H at 0.98 Å and 3 Mn (2 at 2.13 and 1 at 2.17 Å)", "N1 and N2": "2 H at 1.02 Å (106° apart), 1 N at 1.45 Å and 1 Mn at 2.25 Å (N–N–Mn 113 to 115°)", "H1": "1 N at 1.02 Å, facing 1 S at 2.45 Å (N–H···S 139°)", "H2, H4 and H5": "1 N at 1.02 Å, facing 1 S at 2.65 to 2.75 Å (N–H···S 122 to 157°)", "H3": "1 O at 0.98 Å, facing 1 S at 2.35 Å (O–H···S 168°)", "S1": "3 Sb (1 at 2.44, 1 at 2.90 and 1 at 3.18 Å) and 1 Mn at 2.59 Å", "S2": "3 Sb (1 at 2.45, 1 at 2.59 and 1 at 3.30 Å, the nearest two 93° apart)", "S3": "2 Sb at 2.48 and 2.54 Å and 1 Mn at 2.70 Å", "S4": "1 H at 2.35 Å (bonded to another atom), 1 Sb at 2.45 Å and 2 Mn at 2.58 and 2.73 Å"}, "shortest_distances_of_other_pairs_Å": {"Mn–Mn": 3.22, "Mn–Sb": 3.52, "Sb–Sb": 3.66}, "lowest_mixture_of_other_formulas": [{"formula": "NH4SbS2", "space_group": "C2/c", "share_of_atoms": 0.645, "formation_energy_eV_per_atom": -0.381, "structure_is_from": "our own calculations"}, {"formula": "Mn3O4", "space_group": "I4_1/amd", "share_of_atoms": 0.113, "formation_energy_eV_per_atom": -2.125}, {"formula": "MnS", "space_group": "F-43m", "share_of_atoms": 0.097, "formation_energy_eV_per_atom": -1.103, "structure_is_from": "the Materials Project"}, {"formula": "Sb2S3", "space_group": "Pnma", "share_of_atoms": 0.081, "formation_energy_eV_per_atom": -0.319, "structure_is_from": "the Materials Project"}, {"formula": "N2", "space_group": "P4_2/mnm", "share_of_atoms": 0.048, "formation_energy_eV_per_atom": -0.047, "structure_is_from": "the Materials Project"}, {"formula": "Sb", "share_of_atoms": 0.016}], "energy_above_that_mixture_meV_per_atom": 72}, "notes_on_the_results": {"notes": ["DFT reaches this structure both by itself and after a learned potential has taken the relaxation's first steps. No distortion of lower symmetry was looked for, except any that an order of spins or orbitals brings, so the crystal may be unstable against one.", "Through its 2 O, 2 N and 2 S, Mn1 shares edges with 2 Mn, and corners with 2 Mn (Mn–O–Mn 117°) and 2 Sb. Through its 2 O, 1 N and 3 S, Mn2 shares edges with 2 Mn and 2 Sb, and corners with 1 Mn (Mn–O–Mn 117°) and 2 Sb. Through its 5 S, Sb1 shares edges with 1 Mn and 4 Sb, and corners with 1 Mn and 1 Sb (Sb–S–Sb 91°). Through its 4 S, Sb2 shares edges with 1 Mn and 2 Sb, and corners with 2 Mn and 1 Sb (Sb–S–Sb 91°).", "The strongest bonds, judged by their lengths, form layers, and the shortest contact between those is H–S at 2.35 Å. Between atoms other than H it is O–S at 3.31 Å.", "The formation energy is relative to antiferromagnetic δ-Mn (lower in r²SCAN+rVV10 than its usual form), rhombohedral Sb, O₂ molecules, N₂ molecules, H₂ molecules and orthorhombic S₈.", "The MnS in the mixture lies 13 meV per atom below its usual form, which is in space group Fm-3m (COD 9008675)."]}, "run_times": {"relaxation_and_ground_state": ["The learned potential PET-OMat, first guess at the structure, which DFT may not use (31 atoms): 13 s on 4 vCPUs (AMD EPYC).", "r²SCAN+rVV10 single point, 27 runs (spin-polarised): from 13 s (31 atoms, 24 k-points) to 48 s (31 atoms, 96 k-points) on 16 vCPUs (AMD EPYC), summing to 10 min.", "r²SCAN+rVV10 relaxation, 6 runs (spin-polarised): from 45 s (31 atoms, 100 k-points, 2 steps) to 2.1 min (31 atoms, 50 k-points, 14 steps) on 16 vCPUs (AMD EPYC), summing to 7.8 min.", "r²SCAN+rVV10 single point with band energies, 3 runs (62 atoms, spin-polarised): from 42 s (12 k-points, bands at 13 k-points) to 3.0 min (48 k-points, bands at 86 k-points) on 16 vCPUs (AMD EPYC), summing to 6.0 min.", "r²SCAN+rVV10+SOC single point with band energies (62 atoms, 12 k-points, bands at 13 k-points): 16 min on 16 vCPUs (AMD EPYC).", "Together these used 11 vCPU-hours."]}}